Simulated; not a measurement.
{"formula": "VGa12Al6", "space_group": "R-3", "property": "Bader charges", "method": {"name": "r²SCAN, with Bader's analysis of the density", "program": "our DFT code", "known_error": "In our tests on over 100 crystals, our DFT code's and VASP's mean charges of an element differed by 0.01 e in the median, and by about 0.3 e at most, in perchlorates, where our DFT code's match a calculation with all the electrons."}, "notes": ["Sites are numbered by element in the order of the structure's list, and are given only where an element's atoms differ by 0.05 e or more.", "A Bader charge is not an oxidation state: in a salt it's usually smaller, and in an alloy it also counts how the atoms share the space.", "Our own script averages the atoms' charges, and gives any maximum of the density on a bond between two like atoms of a non-metal or metalloid to those atoms.", "Electrons between the atoms, as in an electride, count as an atom's unless the density has a maximum there."], "structure": {"cell": {"a": 8.956, "c": 14.494}, "sites": [["V", "3a", 0, 0, 0], ["Ga", "18f", 0.0173, 0.1824, 0.8461], ["Ga", "18f", 0.0911, 0.2219, 0.4212], ["Al", "18f", 0.0148, 0.4681, 0.3457]], "relaxed_in": "r²SCAN", "starting_structure": "a calculated one from the Alexandria database"}, "values": {"mean_charges_e": {"V": 0.48, "Ga": -0.46, "Al": 0.84}, "charges_of_unlike_sites_e": {"Ga1": -0.51, "Ga2": -0.41}, "mean_basin_volumes_Å3": {"V": 12.8, "Ga": 20.5, "Al": 12.8}}, "ground_state": {"method": "r²SCAN", "program": "our DFT code", "energy_above_hull_meV_per_atom": 108, "magnetic_order": "none"}, "run_times": {"this_property": ["Our DFT code, r²SCAN single point with Bader charges (19 atoms, 7×7×7 k-mesh): 38 s on 16 vCPUs (Intel Xeon)."]}}